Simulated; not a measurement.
{"formula": "Au2GeBi", "space_group": "R-3m", "property": "plasma frequency and Fermi velocity", "method": {"name": "r²SCAN", "program": "The DFT code and BoltzTraP2 26.3.1", "known_error": "In our tests on 28 metals, its plasma frequencies missed the measured ones by 13% in the median and were mostly too high, most of all in the magnets Fe and FeSn, at 1.7 and 2.6 times the measured."}, "notes": ["BoltzTraP2 interpolated the bands from 663 irreducible k-points. The sums over the Fermi surface are at 300 K, without spin–orbit coupling. The plasma frequency is Drude's, unscreened. All electrons are taken to have one mean free path λ, which isn't calculated. Correlations that make electrons heavier are left out."], "structure": {"cell": {"a": 4.034, "c": 18.818}, "sites": [["Au", "6c", 0, 0, 0.2649], ["Ge", "3a", 0, 0, 0], ["Bi", "3b", 0, 0, 0.5]], "relaxed_in": "r²SCAN", "starting_structure": "a calculated one from the Alexandria database"}, "values": {"plasma_frequency_eV": 8.29, "rms_fermi_velocity_1e5_m_per_s": 12.0, "resistivity_times_mean_free_path_1e-16_ohm_m2": 8.96, "lowest_plasma_frequency_eV": 7.58, "highest_plasma_frequency_eV": 8.62, "resistivity_times_mean_free_path_along_best_axis_1e-16_ohm_m2": 8.38, "resistivity_times_mean_free_path_along_worst_axis_1e-16_ohm_m2": 10.4}, "ground_state": {"method": "r²SCAN", "program": "dft", "energy_above_hull_meV_per_atom": 78, "magnetic_order": "none"}, "notes_on_the_results": {"notes": ["The plasma frequency is 8.62 eV in the ab plane and 7.58 along c, with a root mean square of 8.29. On their own k-mesh, these sums have 0.41 states per eV and atom at the Fermi level.", "The resistivity times λ is 8.38 × 10⁻¹⁶ Ω m² in the ab plane and 10.4 along c, with a harmonic mean of 8.96."]}, "run_times": {"this_property": ["r²SCAN single point with band energies, 4 runs (4 atoms, 500 k-points): from 9 s (bands at 98 k-points) to 21 s (bands at 264 k-points) on 4 vCPUs (Intel Xeon), summing to 57 s.", "r²SCAN single point with band energies (4 atoms, 500 k-points, bands at 663 k-points): 11 s on 16 vCPUs (Intel Xeon).", "BoltzTraP2, band interpolation and Boltzmann transport, 3 runs (4 atoms, 4 bands): from 9 s (98 irreducible k-points) to 13 s (663 irreducible k-points) on 4 vCPUs (AMD EPYC), summing to 33 s.", "Together these used 8.9 vCPU-minutes."]}}